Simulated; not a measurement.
{"fragment": "CH2C(O)CHCC(C)CC", "formula": "C8H3O", "face": "Ru(10-11)", "about": "Part of a network of reactions for the thermal atomic layer deposition of Ru on itself. The slab was cut from the crystal at rev-vdW-DF2's lattice (a = 2.711, c = 4.276 Å), and is 6.5 Å thick, with its lowest 50% of atoms held. In rev-vdW-DF2 its surface energy is 10% above that of the lowest face that was tried, (0001). In rev-vdW-DF2's tests of this slab with Cl, CO and an adatom, a finer k-mesh than the energies' moved an energy of adsorption by up to 0.02 eV (1.0%), a wider cell (where the site was the same) by 0.008 eV (0.4%), and more held layers by 0.09 eV (4.8%), where the percentages are of those energies' mean size.", "method": "Plane-wave PAW DFT. rev-vdW-DF2 made the structures and vibrations, from starts that learned potentials proposed, and r²SCAN+rVV10, optB88-vdW and RPBE are single points on those structures. optB88-vdW is close kin to rev-vdW-DF2, so their agreement shows little, and RPBE has no dispersion, so it binds large fragments too weakly. A star marks what is adsorbed. Each fragment is alone in its cell on a clean face, where a film that grows is crowded and rough. Energies are electronic, with no zero-point energy unless they say so. The slab is Ru56, with its lowest 28 atoms held, in a cell of 0.93 nm² by 22.5 Å, with a dipole correction. Its k-mesh is 2×2 shifted for structures and 3×3 for energies, which are extrapolated from a Gaussian smearing of 0.2 eV. Each energy had a search for lower electronic states. rev-vdW-DF2's also tested for a magnet, and the other methods have spin only where it found one. Free molecules and solids were relaxed in rev-vdW-DF2 too, in cells and meshes of their own, and each method has one cutoff for them and the slab. Atoms count as bonded within 1.22 times the sum of their covalent radii plus 0.1 Å, and hollows of different stacking aren't told apart. Wavenumbers are with the slab held still, so by the reduced mass the stretch of a bond to one of its atoms is too low, by up to about half where that atom is much the lighter.", "search": "The learned potential PET-MAD relaxed 112 starts, which were made by docking it at random sites. It then tried 96 changes to the lowest. Another learned potential relaxed 144 more starts. DFT relaxed 3 of the proposed structures.", "known_errors": ["Against 9 binding energies of H, O and small molecules on Ru, Rh and Ir, derived from measurements, the mean absolute error was 0.33 eV (29% of the mean size) in rev-vdW-DF2, 0.49 (43%) in r²SCAN+rVV10, 0.33 (29%) in optB88-vdW and 0.29 (25%) in RPBE. In rev-vdW-DF2, all of them were too strong. RPBE's error is mostly that of NH₃ and two alkanes, which it binds too weakly or not at all. In rev-vdW-DF2, 7 differences between them of over 0.2 eV (0.61 on average) were 25% off, and 100% had the right sign. So rev-vdW-DF2 missed our pass mark (0.2 eV and 25%, with differences under 50% off and 85% right in sign). Trends between faces are barely tested. No measured case had a halogen, a precursor or a large ligand, or was on Mo or a compound.", "A random 75 early fragments were searched again, about three times as hard and from another seed. In rev-vdW-DF2 that found a state over 0.1 eV lower (3% of a mean formation energy) in 6 of them, by at most 0.8 eV. The larger ones among them had had about 50 to 65 starts on PET-MAD, where later ones have 112."], "first_starts_that_became_something_else_on_PET-MAD": {"CH2C(O)CHCCCCC*": 7, "cyclo[C(C)C(C)CCHC(O)CH2]*": 4, "CH2C(O)CHCCCC* + C*": 2, "cyclo[C(C)(CC)CCHC(CH2)O]*": 1, "others": 8}, "formation_energy_eV": {"reaction": "8 CH4(g) + H2O(g) → CH2C(O)CHCC(C)CC* + 15.5 H2(g)", "rev-vdW-DF2": 8.49, "r²SCAN+rVV10": 9.44, "optB88-vdW": 8.77, "RPBE": 11.87, "range": "3.38 eV, 35% of their mean size (0.95 eV without RPBE)", "signs": "agree"}, "in_rev-vdW-DF2": {"bonded": "C to 2 Ru (×3); C to 1 Ru (×4); C to 4 Ru; O to 2 Ru", "bonds_to_the_slab_Å": {"C1–Ru(s)": [1.99, 2.03], "C2–Ru(s)": [2.08, 2.29], "C3–Ru(s)": [2.11], "C4–Ru(s)": [1.99, 2.12, 2.3, 2.42], "C5–Ru(s)": [2.06, 2.26], "C6–Ru(s)": [2.22], "C8–Ru(s)": [2.41], "C9–Ru(s)": [2.23], "O12–Ru(s)": [2.09, 2.14]}, "own_bonds_Å": {"C1–C2": 1.37, "C2–C3": 1.46, "C3–C4": 1.48, "C3–C5": 1.48, "C5–C6": 1.45, "C6–C8": 1.46, "C8–C9": 1.44, "C8–O12": 1.37}, "bader_charge_e": -2.04, "bader_charges_e": {"C1": -0.38, "C2": -0.28, "C3": -0.02, "C4": -0.49, "C5": -0.24, "C6": -0.1, "C8": 0.46, "C9": -0.13, "O12": -1.0}, "work_function_eV": {"clean": 5.2, "with_it": 4.8}, "d_band_centre_of_the_bonded_atoms_when_clean_eV": -1.38, "largest_move_of_a_slab_atom_Å": 0.16, "wavenumbers_cm-1": "152 163 194 277 285 313 341 351 383 394 421 438 487 499 543 548 594 640 665 694 773 831 869 914 970 1029 1064 1145 1194 1254 1328 1391 1408 2977 3039 3072", "poses_and_their_eV_above_it_on_the_structures_mesh": [["C to 2 Ru (×3); C to 1 Ru (×4); C to 4 Ru; O to 2 Ru", 0.0], ["C to 4 Ru; C to 2 Ru (×2); C to 1 Ru (×4); C to 3 Ru; O to 1 Ru", 0.3], ["C to 4 Ru; C to 2 Ru (×2); C to 1 Ru (×4); C to 3 Ru; O to 2 Ru", 0.41]], "structure_Å": "C1 0.00 0.00 1.11; C2 0.01 -1.29 1.55; C3 0.93 -2.41 1.72; C4 0.23 -3.49 0.99; C5 2.39 -2.28 1.60; C6 3.30 -1.28 2.12; H7 3.02 -0.53 2.87; C8 4.70 -1.56 1.84; C9 5.85 -0.69 1.97; H10 5.65 0.28 2.43; H11 6.74 -1.19 2.37; O12 4.96 -2.86 1.50; Ru(s) 1.24 0.89 -0.21; Ru(s) -1.39 0.97 0.06; Ru(s) 1.23 -1.86 -0.29; Ru(s) -1.38 -1.90 0.13; Ru(s) 1.25 -4.65 -0.27; Ru(s) -1.35 -4.60 0.10; Ru(s) 3.43 -3.30 0.14; Ru(s) 3.49 -0.47 0.07; Ru(s) 6.13 -0.50 -0.23; Ru(s) 6.13 -3.22 -0.26"}, "run_times": ["a search for a fragment's poses with the learned potential PET-MAD (68 atoms): 570 s on 16 vCPUs (AMD EPYC).", "relaxations with a learned potential, and not DFT (68 atoms): 35 s on one shared H100.", "rev-vdW-DF2 relaxation of a slab, 4 runs (56 to 68 atoms): 27 to 81 s each on 16 vCPUs (AMD EPYC).", "rev-vdW-DF2 single point on a slab, with a search for lower electronic states, 3 runs (56 to 68 atoms): 19 to 568 s each on 16 vCPUs (AMD EPYC, Intel Xeon).", "r²SCAN+rVV10 single point on a slab, with a search for lower electronic states, 2 runs (56 to 68 atoms): 134 to 195 s each on 16 vCPUs (AMD EPYC).", "optB88-vdW single point on a slab, with a search for lower electronic states, 2 runs (56 to 68 atoms): 45 to 52 s each on 16 vCPUs (AMD EPYC).", "RPBE single point on a slab, with a search for lower electronic states, 2 runs (56 to 68 atoms): 54 to 65 s each on 16 vCPUs (Intel Xeon).", "rev-vdW-DF2 force constants of an adsorbate by finite differences in the DFT code, 2 runs (68 atoms): 506 to 647 s each on 16 vCPUs (AMD EPYC)."]}